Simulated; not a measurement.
{"formula": "BiPaSi2O8", "space_group": "I-4m2", "property": "orbital make-up of the electronic states", "method": {"name": "r²SCAN, with Löwdin's projections of the states", "program": "our DFT code", "known_error": "In our tests on 61 crystals, our DFT code and VASP agreed within 0.05 eV on a centre and 1 point on a share nine times in ten, but another choice of orbitals often changes a share by 10 to 60% of itself, and typically moves a centre by 0.1 eV, or by 0.3 for an early metal's d and 0.7 for a metal's p."}, "notes": ["Our DFT code projects the states on free atoms' orbitals, made orthogonal by Löwdin's method, and our own script averages over energy, so counts and shares are approximate.", "A shell's centre is the mean energy of the middle 80% of its filled states, over all its element's atoms, and its marks are the means around their 10% and 90% points. Its count includes its share of the bonds, so a formally empty shell has one too.", "What a shell has below the lowest energy that is counted, as in the 2s bands of N, O and F, is left out, so its count can be short.", "Energies are from the valence-band top, and states are counted down to −12 eV, or −17 for Bi 6s. A shell may have gaps between its marks, so its centre is a mean and needn't be a level. Weight in a distant band can pull a mark far out, and the centre too.", "In reality the 5f states of Pa are much changed by spin–orbit coupling and by correlation, which are left out, so their figures are only a rough guide.", "The shares of the highest filled and the lowest empty state are means over any states that are degenerate with them. Those within 0.3 eV can differ, since a flatter band nearby can outweigh that state.", "The rest of the states lies in shells that aren't named, such as most elements' outer s, or in no orbital, as between the atoms. Most metals' empty p shells aren't projected on, so their neighbours' counts and shares take in part of that weight.", "The d shell of Pa is wide enough to take in part of the neighbours' states, so its weight in the filled states can be too high.", "These states are calculated without spin–orbit coupling, which would split Bi 6p.", "The remaining notes are on the crystal's structure and ground state.", "Few compounds of Pa have been made, so a missing competing phase is likelier than usual.", "Where empty 5f levels set the gap, that in r²SCAN can be far narrower than a hybrid functional's, and we haven't tested it against measurement.", "With spin–orbit coupling a gap in r²SCAN is usually too narrow, so it needn't be nearer the real one than the gap without."], "values": {"filled_shells": {"Bi 6s": {"electrons_per_atom": 1.9, "centre_eV": -7.39, "lower_mark_eV": -10.1, "upper_mark_eV": -0.5}, "Bi 6p": {"electrons_per_atom": 1.1, "centre_eV": -4.75, "lower_mark_eV": -6.7, "upper_mark_eV": -2.4}, "Pa 6d": {"electrons_per_atom": 1.5, "centre_eV": -4.35, "lower_mark_eV": -6.7, "upper_mark_eV": -2.4}, "Pa 5f": {"electrons_per_atom": 1.4, "centre_eV": -2.86, "lower_mark_eV": -5.3, "upper_mark_eV": -1.3}, "Si 3p": {"electrons_per_atom": 0.8, "centre_eV": -4.75, "lower_mark_eV": -6.0, "upper_mark_eV": -2.9}, "O 2p": {"electrons_per_atom": 5.0, "centre_eV": -3.18, "lower_mark_eV": -6.0, "upper_mark_eV": -1.4}}, "shares_within_0.3_eV_of_the_valence_band_top_percent": {"O 2p": 68, "Bi 6s": 23, "Pa 5f": 5, "Si 3p": 1, "the rest": 3}, "shares_within_0.3_eV_of_the_conduction_band_bottom_percent": {"Pa 5f": 90, "O 2p": 6, "Pa 6d": 1, "Si 3p": 1, "the rest": 2}, "shares_of_the_highest_filled_state_percent": {"O 2p": 69, "Bi 6s": 23, "Pa 5f": 5, "the rest": 3}, "shares_of_the_lowest_empty_state_percent": {"Pa 5f": 94, "O 2p": 4, "Si 3p": 1, "the rest": 1}}, "structure": {"cell": {"a": 7.021, "c": 6.22}, "sites": [["Bi", "2a", 0, 0, 0], ["Pa", "2c", 0, 0.5, 0.25], ["Si", "2b", 0, 0, 0.5], ["Si", "2d", 0, 0.5, 0.75], ["O", "8i", 0.1849, 0, 0.6614], ["O", "8i", 0.3279, 0, 0.074]], "relaxed_in": "r²SCAN", "starting_structure": "a calculated one from the Alexandria database"}, "ground_state": {"method": "r²SCAN", "program": "our DFT code", "energy_above_hull_meV_per_atom": 36, "magnetic_order": "none"}, "run_times": {"this_property": ["Our DFT code, r²SCAN single point with density of states (12 atoms, 6×6×6 k-mesh, 12×12×12 k-mesh for the density of states): 26 s on 16 vCPUs (Intel Xeon)."]}}